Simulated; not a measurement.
{"formula": "RbSn2Cl5", "space_group": "I4/mcm", "property": "relaxed structure and formation energy", "method": {"name": "r²SCAN+rVV10", "program": "dft", "known_error": "On compounds with a large volume per atom in our tests, it missed measured formation enthalpies by 0.06 eV per atom and volumes by 1.7% on average. Its competing phases and elements may have used any of our builds. Put on one zero, their energies agreed within 0.13 meV per atom in nine of ten, but about one magnetic run in fifty ended in another state."}, "notes": ["The values with spin–orbit coupling rest on a further run, with no atom moved. All the others leave it out.", "The hull is built from a list of measured and predicted phases of these elements, in the same method. Most of those were relaxed by a learned potential and then loosely by DFT, which in a few left the potential's cell as it was.", "A label such as Cl1 counts that element's sites, in the structure's order.", "The formation energy is relative to bcc Rb, grey Sn and Cl₂ molecules.", "Our list of phases has no other structure of this formula, so none was compared.", "The gap of a halide in r²SCAN+rVV10 is typically 25 to 35% too narrow, by our tests."], "caution": "Some of these results are doubtful; see the notes after them.", "structure": {"cell": {"a": 7.99, "c": 14.056}, "sites": [["Rb", "4a", 0, 0, 0.25], ["Sn", "8h", 0.1751, 0.6751, 0], ["Cl", "4c", 0, 0, 0], ["Cl", "16l", 0.1669, 0.6669, 0.3665]], "relaxed_in": "r²SCAN+rVV10", "before_relaxation": {"source": "a calculated one from the Materials Cloud three-dimensional crystals database, as copied in the data set Massive Atomic Diversity", "space_group": "I4/mcm", "cell": {"a": 7.864, "c": 14.353}, "sites": [["Rb", "4a", 0, 0, 0.25], ["Sn", "8h", 0.169, 0.669, 0], ["Cl", "4c", 0, 0, 0], ["Cl", "16l", 0.1638, 0.6638, 0.3706]]}}, "values": {"formation_energy_eV_per_atom": -1.53, "energy_above_hull_meV_per_atom": 0, "cohesive_energy_eV_per_atom": 3.32, "band_gap_eV": 3.2, "gap_is_direct": false, "least_direct_gap_eV": 3.33, "density_g_per_cm3": 3.7, "volume_Å3_per_atom": 28.04, "magnetic_order": "none", "formation_energy_with_spin_orbit_eV_per_atom": -1.522, "band_gap_with_spin_orbit_eV": 3.15, "least_direct_gap_with_spin_orbit_eV": 3.27, "dimensions_of_bonding": 3, "is_polar": false, "nearest_neighbours_Å": {"Sn–Cl": 2.59, "Rb–Cl": 3.4}, "neighbours": {"Rb": "10 Cl (8 at 3.40 and 2 at 3.51 Å)", "Sn": "4 Cl (2 at 2.59 and 2 at 2.95 Å, the nearest two 93° apart) [SnCl₄, all to one side, with angles of 79, 93 and 147°; 4 more Cl at 3.31 Å]", "Cl1": "4 Sn at 2.95 Å and 2 Rb at 3.51 Å", "Cl2": "1 Sn at 2.59 Å and 2 Rb at 3.40 Å"}, "shortest_distances_of_other_pairs_Å": {"Sn–Sn": 3.96}, "lowest_mixture_of_other_formulas": [{"formula": "RbSnCl3", "space_group": "P2_1/c", "share_of_atoms": 0.625, "formation_energy_eV_per_atom": -1.691, "structure_is_by_analogy": true}, {"formula": "SnCl2", "space_group": "Pnma", "share_of_atoms": 0.375, "formation_energy_eV_per_atom": -1.218, "structure_is_from": "the Materials Project"}], "energy_above_that_mixture_meV_per_atom": -16}, "notes_on_the_results": {"notes": ["A learned potential took the relaxation's first steps, and DFT finished it. Its relaxation looked for no distortion of lower symmetry, except any that an order of spins or orbitals brings. A separate calculation of its harmonic phonons, in the same method, gave an imaginary mode. That may mean that the crystal would distort at 0 K. These values are for the structure as given.", "Through its 4 Cl, Sn shares corners with 6 Sn (Sn–Cl–Sn 90 to 180°). That count leaves out Rb.", "The relaxed crystal is itself among the listed phases, one built by analogy with a form of KSn₂Cl₅.", "No moments survive from a start with parallel spins.", "The band gap is indirect, from a point near k = (0.31, 0.31, 1) to the zone-boundary point k = (0, 0, 1). The least direct gap lies at the zone-boundary point k = (0, 0, 1). Here k is in the reciprocal axes of the conventional cell."]}, "run_times": {"relaxation_and_ground_state": ["r²SCAN+rVV10 single point, 3 runs (16 atoms): from 8 s (16 k-points) to 15 s (5×5×5 k-mesh) on 4 vCPUs (AMD EPYC), summing to 37 s.", "r²SCAN+rVV10 relaxation (16 atoms, 3×3×3 k-mesh, 6 steps): 9 s on 16 vCPUs (AMD EPYC).", "r²SCAN+rVV10 single point with band energies, 2 runs (16 atoms, 3×3×3 k-mesh): 8 s (bands at 42 k-points) and 8 s (bands at 32 k-points) on 16 vCPUs (AMD EPYC).", "r²SCAN+rVV10 single point with band energies (16 atoms, 3×3×3 k-mesh, bands at 10 k-points): 11 s on 4 vCPUs (AMD EPYC).", "r²SCAN+rVV10+SOC single point with band energies (16 atoms, 16 k-points, bands at 9 k-points): 11 s on 16 vCPUs (AMD EPYC).", "Together these used 13 vCPU-minutes."]}}